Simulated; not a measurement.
{"series": "Films of Ti(0001) between two crystals of Ru(0001)", "what_changes": "the film's thickness", "about": "These values are gathered from the members' own records, and the series may have further members that aren't given here. A pair of members is compared in the methods that have both. The methods disagree on it if two put it in opposite orders, each by more than any stated margin, and it's otherwise too close to tell if one is within that margin. Signs are counted likewise. A percentage is null where the mean size is within the margin. Agreement between methods doesn't show that they're right.", "quantities": [{"quantity": "the specific resistance at 300 K, in fΩ m²", "methods_and_checks": ["Landauer transmission at zero bias between perfect leads, by plane-wave DFT, with every method on one structure. The value is 1/G − (1/G₁ + 1/G₂)/2, where G₁ and G₂ are the ballistic conductances of the two leads alone. This method missed its lab check. On sharp joins of 27 pairs of elemental metals, the main method differed from the resistances measured in cold, mostly sputtered multilayers by a factor of 1.8 on average, with 16 too high, and several off by over threefold. A magnet counted by a quarter of the sum of its two spins' resistances. Without the 4 pairs that mix most in those samples the mean factor was 1.6. Where two pairs' measurements differ by over 75%, it ordered them rightly 83% of the time. Through a layer of h-BN it was many orders of magnitude under the one measurement, whose transferred sheet may not have been in clean contact. We found no usable measurement for a conducting liner, a residue or a compound's join."], "members": [{"member": "1 atomic plane of Ti(0001)", "note": "16:13:16 cells of Ru:Ti:Ru, with their closest rows 14° apart and strains of up to 1.5%. Other forms, in r²SCAN: 0.892 (0.01 J/m² higher).", "r²SCAN": 0.872, "PBEsol": 0.838, "LAK": 0.91}, {"member": "2 atomic planes of Ti(0001)", "note": "16:13:16 cells of Ru:Ti:Ru, with their closest rows 14° apart and strains of up to 1.5%. The Ti is partly rebuilt, with its atoms 1.0 Å from its crystal's sites on average, and up to 1.5 Å. Other forms, in r²SCAN: 1.09 (0.01 J/m² higher).", "r²SCAN": 1.07, "PBEsol": 1.01, "LAK": 1.12}, {"member": "4 atomic planes of Ti(0001)", "note": "16:13:16 cells of Ru:Ti:Ru, with their closest rows 14° apart and strains of up to 1.5%. Other forms, in r²SCAN: 1.69 (0.00 J/m² higher).", "r²SCAN": 1.73, "PBEsol": 1.56, "LAK": 1.9}, {"member": "7 atomic planes of Ti(0001)", "note": "16:13:16 cells of Ru:Ti:Ru, with their closest rows 14° apart and strains of up to 1.5%. Other forms, in r²SCAN: 2.66 (0.00 J/m² higher).", "r²SCAN": 2.71, "PBEsol": 2.49, "LAK": 2.95}], "agreement": {"margin": 0.02, "all methods": {"on_each_member's_sign": {"agree": 4, "disagree": 0}, "on_each_pair's_order": {"agree": 6, "disagree": 0}}, "PBEsol against r²SCAN": {"on_each_member's_sign": {"agree": 4, "disagree": 0}, "on_each_pair's_order": {"agree": 6, "disagree": 0}, "mean_difference": -0.121, "mean_absolute_difference_as_percent_of_the_mean_size": 7.6, "mean_absolute_difference_in_changes_between_members_as_percent_of_their_mean_size": 10.8}, "LAK against r²SCAN": {"on_each_member's_sign": {"agree": 4, "disagree": 0}, "on_each_pair's_order": {"agree": 6, "disagree": 0}, "mean_difference": 0.125, "mean_absolute_difference_as_percent_of_the_mean_size": 7.8, "mean_absolute_difference_in_changes_between_members_as_percent_of_their_mean_size": 11.8}}}, {"quantity": "the work of adhesion (the least, where several interfaces were parted), in J/m²", "methods_and_checks": ["Plane-wave DFT, at 0 K, with the other methods as single points. Works of adhesion missed our lab check, on 12 similar pairs, nearly all with Cu. Clean cells at 0 K differed from the measurements, most of which were made hot, by 99% of their size on average (10 too high)."], "members": [{"member": "1 atomic plane of Ti(0001)", "note": "16:13:16 cells of Ru:Ti:Ru, with their closest rows 14° apart and strains of up to 1.5%.", "r²SCAN": 5.13, "PBEsol": 5.37, "RPBE": 4.43}, {"member": "2 atomic planes of Ti(0001)", "note": "16:13:16 cells of Ru:Ti:Ru, with their closest rows 14° apart and strains of up to 1.5%. The Ti is partly rebuilt, with its atoms 1.0 Å from its crystal's sites on average, and up to 1.5 Å.", "r²SCAN": 4.99, "PBEsol": 5.24, "RPBE": 4.3}, {"member": "4 atomic planes of Ti(0001)", "note": "16:13:16 cells of Ru:Ti:Ru, with their closest rows 14° apart and strains of up to 1.5%.", "r²SCAN": 5.01, "PBEsol": 5.3, "RPBE": 4.34}, {"member": "7 atomic planes of Ti(0001)", "note": "16:13:16 cells of Ru:Ti:Ru, with their closest rows 14° apart and strains of up to 1.5%.", "r²SCAN": 5.03, "PBEsol": 5.31, "RPBE": 4.35}], "agreement": {"margin": 0.05, "all methods": {"on_each_member's_sign": {"agree": 4, "disagree": 0}, "on_each_pair's_order": {"agree": 3, "disagree": 0, "too_close_to_tell": 3}}, "PBEsol against r²SCAN": {"on_each_member's_sign": {"agree": 4, "disagree": 0}, "on_each_pair's_order": {"agree": 3, "disagree": 0, "too_close_to_tell": 3}, "mean_difference": 0.265, "mean_absolute_difference_as_percent_of_the_mean_size": 5.3, "mean_absolute_difference_in_changes_between_members_as_percent_of_their_mean_size": 40.9}, "RPBE against r²SCAN": {"on_each_member's_sign": {"agree": 4, "disagree": 0}, "on_each_pair's_order": {"agree": 3, "disagree": 0, "too_close_to_tell": 3}, "mean_difference": -0.685, "mean_absolute_difference_as_percent_of_the_mean_size": 13.6, "mean_absolute_difference_in_changes_between_members_as_percent_of_their_mean_size": 22.7}}}]}